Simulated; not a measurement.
{"formula": "C8H5NO4", "space_group": "Pna2_1", "property": "band gap", "method": {"name": "HSE06, without phonons or spin–orbit coupling, but for the values that name the coupling", "program": "dft", "known_error": ""}, "notes": ["Coordinates of k are in the reciprocal axes of the conventional cell."], "values": {"band_gap_eV": 3.89, "gap_type": "indirect", "valence_top_at": "Γ", "conduction_bottom_at": "zone-boundary point k = (0.5, 0.5, 0.5)", "least_direct_gap_eV": 3.95, "least_direct_gap_at": "zone-boundary point k = (0, 0.5, 0.5)", "band_gap_with_spin_orbit_eV": 3.89}, "structure": {"cell": {"a": 9.132, "b": 13.096, "c": 5.939}, "sites": [["C", "4a", 0.0587, 0.1824, 0], ["C", "4a", 0.0528, 0.2823, 0.0779], ["C", "4a", 0.1165, 0.3138, 0.2801], ["C", "4a", 0.1281, 0.1136, 0.1401], ["C", "4a", 0.1436, 0.0028, 0.114], ["C", "4a", 0.1892, 0.1419, 0.3454], ["C", "4a", 0.187, 0.243, 0.4159], ["C", "4a", 0.2546, 0.5476, 0.9556], ["H", "4a", -0.0077, 0.8397, 0.3429], ["H", "4a", 0.1099, 0.3932, 0.3296], ["H", "4a", 0.1366, 0.5482, 0.9811], ["H", "4a", 0.1919, 0.0307, 0.6161], ["H", "4a", 0.2624, 0.7672, 0.0717], ["O", "4a", 0.0496, 0.5583, 0.5239], ["O", "4a", 0.0744, 0.671, 0.26], ["O", "4a", 0.1055, 0.9479, 0.9611], ["O", "4a", 0.2111, 0.9659, 0.3002], ["N", "4a", 0.0282, 0.6438, 0.4443]], "relaxed_in": "r²SCAN+rVV10", "starting_structure": "a measured one from the Crystallography Open Database"}, "ground_state": {"method": "r²SCAN+rVV10", "program": "dft", "energy_above_hull_meV_per_atom": 405, "band_gap_eV": 2.98, "magnetic_order": "none"}, "notes_on_the_results": {"notes": ["Spin–orbit coupling doesn't change the gap in r²SCAN on this structure, and so is taken not to change HSE06's.", "The remaining notes are on the crystal's structure and ground state.", "Its volume ends 8% smaller than in the measured structure from which it began. The calculation leaves out thermal and zero-point expansion."]}, "run_times": {"this_property": ["HSE06 single point with band energies (72 atoms, 18 k-points, bands at 7 k-points): 74 s on 32 vCPUs (Intel Xeon).", "r²SCAN single point (72 atoms, 12 k-points): 41 s on 4 vCPUs (Intel Xeon).", "r²SCAN single point (72 atoms, 60 k-points): 25 s on 16 vCPUs (Intel Xeon).", "r²SCAN single point with band energies, 2 runs (72 atoms, 12 k-points): 23 s (bands at 22 k-points) and 40 s (bands at 55 k-points) on 16 vCPUs (Intel Xeon).", "r²SCAN+SOC single point with band energies (72 atoms, 12 k-points, with a search for the band edges over many further k-points): 5.0 min on 16 vCPUs (Intel Xeon).", "Together these used 2.4 vCPU-hours.", "Of these, the runs added for a study of the band edges with spin–orbit coupling (methods run: r²SCAN, r²SCAN+SOC) used 1.8 vCPU-hours.", "A calculation may also rest on runs that weren't added for it."]}}